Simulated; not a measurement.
{"formula": "Y12Ni6Pd", "space_group": "Im-3", "property": "magnetic ground state among collinear orders", "method": {"name": "r²SCAN", "program": "dft", "known_error": "On metals of V to Ni other than oxides and halides in our tests, it told rightly whether a magnet has a net moment or is an antiferromagnet in 82 of 96, made strong magnets' net moments 14% too large on average, and gave moments to 13 of 22 that have no magnetic order. Its competing phases and elements may have used any of our builds. Put on one zero, their energies agreed within 0.13 meV per atom in nine of ten, but about one magnetic run in fifty ended in another state."}, "notes": ["The moments are spins alone, and a site's is that within a sphere whose radius is about 0.4 of its atom's shortest bond."], "caution": "Some of these results are doubtful; see the notes after them.", "values": {"magnetic_order": "ferromagnetic", "kind_of_order_is_decided_in_this_method": false, "net_moment_μB_per_formula_unit": 3.65, "magnetisation_T": 0.095, "site_moments_μB": {"Y": 0.07, "Ni": 0.08, "Pd": 0.05}, "spin_polarisation_at_fermi_level_percent": -3, "list_of_orders": [{"order": "parallel spins", "energy_meV_per_magnetic_atom": 0}, {"order": "no moments", "energy_meV_per_magnetic_atom": 2.6}]}, "structure": {"cell": {"a": 9.64}, "sites": [["Y", "24g", 0, 0.1865, 0.3008], ["Ni", "12e", 0.1227, 0, 0.5], ["Pd", "2a", 0, 0, 0]], "relaxed_in": "r²SCAN", "starting_structure": "a calculated one from the Alexandria database"}, "ground_state": {"method": "r²SCAN", "program": "dft", "energy_above_hull_meV_per_atom": 39}, "notes_on_the_results": {"notes": ["By their coarse meshes of k-points, the list's energies can be several meV off.", "The polarisation is averaged over about 0.1 eV, and is negative since it favours the minority spin.", "The magnetic order is undecided, since the lowest states are too close to rank with confidence. One of them has a net moment of 0.9 μB per formula unit, and the values are for another. DFT often gives a metal weak moments that the real one lacks, so this one's may not be real.", "No state is clearly lower than this one, of those found from nine collinear starts. The list's distances and energies, per Y or Ni or Pd atom, are from rougher runs with fewer k-points, on the structure relaxed from parallel spins. With the two compared states relaxed and with the full k-points, the best other state lies 2.7 meV per Y or Ni or Pd atom higher. One rougher run, whose opposed spins are slight within the atomic spheres, ended 2.2 meV per Y or Ni or Pd atom above parallel spins, and isn't counted among the other states."]}}